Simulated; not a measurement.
{"formula": "ScGe", "space_group": "Cmcm", "property": "core-level shift in X-ray photoemission", "of": {"line": "Sc 2p", "reference": "scandium, in space group 194"}, "method": {"name": "r²SCAN without spin–orbit coupling, with a core electron lifted to the Fermi level on one atom in a supercell of 48 atoms, and the valence electrons relaxed (ΔSCF). Our own script subtracts the reference crystal's result", "program": "VASP 6.6.1", "known_error": "In our tests on 43 lines of metals it missed the measured shifts by 0.3 eV on average, and Pd's and Pt's in intermetallics were about 0.6 too high."}, "notes": ["A positive shift is a higher binding energy than the reference's. The initial-state part is from the level's depth in the ground state, and the screening part is positive where the hole is screened less well than in the reference. Satellites, vibrations and surfaces are left out.", "The level's depth is from the crystal's own cell, and the screening part from two runs of the supercell with the same settings, with the hole and without. There the hole's atom is a species of its own, and the others may have softer PAW files.", "The reference was calculated at its measured structure."], "values": {"binding_energy_from_the_fermi_level_eV": 398.53, "binding_energy_shift_eV": 0.23, "initial_state_part_eV": 0.11, "screening_part_eV": 0.12, "counted_from": "the Fermi level", "reference_counted_from": "the Fermi level"}, "structure": {"cell": {"a": 4.013, "b": 10.085, "c": 3.768}, "sites": [["Sc", "4c", 0, 0.1364, 0.25], ["Ge", "4c", 0, 0.4102, 0.25]], "relaxed_in": "r²SCAN", "starting_structure": "a calculated one from the Materials Project"}, "ground_state": {"method": "r²SCAN", "program": "our DFT code", "energy_above_hull_meV_per_atom": 0, "magnetic_order": "none"}, "run_times": {"this_property": ["VASP, r²SCAN ground state with its core levels, 2 runs: 26 s (2 atoms, 5,200 k-points) and 2.5 min (4 atoms, 2,880 k-points) on 16 vCPUs (AMD EPYC).", "VASP, r²SCAN ΔSCF core-level binding energy from a ground state and a core-hole run, 2 runs: 11 min (36 atoms, 48 k-points) and 11 min (48 atoms, 3×3×3 k-mesh) on 16 vCPUs.", "Together these used 6.7 vCPU-hours.", "Its runs, timed or not, include those on its reference."]}}